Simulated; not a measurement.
{"formula": "MgV4Ru5", "space_group": "P4/mmm", "property": "optical response and colour of a metal", "method": {"name": "r²SCAN", "program": "dft", "known_error": "In our tests on 21 metals, its reflectance near 633 nm missed the measured one by 4 percentage points in the median, but by 19 to 28 in copper, TiN and AuAl₂, and in an earlier test by 38 in VN."}, "notes": ["The spectrum is that of independent particles, without local fields or spin–orbit coupling. The free electrons' damping isn't calculated, but taken as 0.1 eV. The transitions between bands are smeared by 0.1 eV, and their lifetimes, which would smooth peaks and dips, are left out.", "A reflectance is a flat surface's at normal incidence, and the colour is that of its mirror reflection in daylight. They and ε are means over polarisations. The film is free-standing and has that mean ε, and the sunlight is AM1.5G. The sphere is far smaller than the wavelength, and a value for a range is a mean over photon energy.", "These are the figures of the magnetic order that is given, and can change much with that order. The plasma energy and colour can be far off if the moments are false.", "The lowest plasmon is taken as the first energy at which ε₁ rises through zero with an ε₂ under 2, or under 5 if that zero is sharp. The strongest peak of energy loss can lie far higher. Over 8 eV ε₁ often grazes zero, so the plasmon can be many eV wide, and another zero could have counted. Its energy hasn't been tested against measurement."], "caution": "The crystal's structure or ground state is in some doubt; see the notes after the results.", "structure": {"cell": {"a": 2.994, "c": 15.288}, "sites": [["Mg", "1a", 0, 0, 0], ["V", "2g", 0, 0, 0.2006], ["V", "2g", 0, 0, 0.4011], ["Ru", "1d", 0.5, 0.5, 0.5], ["Ru", "2h", 0.5, 0.5, 0.1159], ["Ru", "2h", 0.5, 0.5, 0.3067]], "relaxed_in": "r²SCAN", "starting_structure": "a calculated one from the Alexandria database"}, "values": {"unscreened_plasma_energy_of_free_electrons_eV": 3.71, "least_unscreened_plasma_energy_over_polarisations_eV": 1.61, "polarisation_of_plasmon_and_onset": "across c", "lowest_plasmon_eV": 11.52, "interband_onset_eV": null, "reflectance_percent": {"450 nm": 64, "550 nm": 63, "633 nm": 62, "650 nm": 62}, "permittivity_at_633_nm": {"ε1": 12, "ε2": 43}, "interband_ε2": {"0.5 eV": 66, "0.75 eV": 50, "1 eV": 34, "1.25 eV": 33, "1.5 eV": 41, "2 eV": 42, "3 eV": 30, "5 eV": 11}, "colour_CIELAB": {"L*": 84, "a*": -1, "b*": -1, "C*": 1}, "sunlight_absorbed_by_an_opaque_piece_percent": 37, "daylight_through_a_10_nm_film_percent": 9, "width_of_hyperbolic_range_eV": 0.0, "absorption_of_a_small_sphere_in_water_um2_per_um3": {"400 to 700 nm": 6.8, "700 to 1350 nm": 2.8}, "mean_interband_ε2_from_800_to_2500_nm": 42}, "ground_state": {"method": "r²SCAN", "program": "dft", "energy_above_hull_meV_per_atom": 7, "magnetic_order": "ferromagnetic", "kind_of_order_is_decided_in_this_method": false}, "notes_on_the_results": {"notes": ["The free electrons' plasma energy is 3.71 eV (4.4 across c and 1.6 along c). The plasmon is given for light polarised across c, where the crystal conducts best. That polarisation's ε₁ first rises through zero at 0.83 eV, but with an ε₂ of 40 that is too damped to count as a plasmon. The lowest zero that is sharp, or has little loss, is the plasmon at 11.52 eV.", "Up to 8 eV, the mean ε₂ of the transitions between bands has a local peak of 44 at 1.7 eV. For light polarised across c, the ε₂ of the transitions between bands is already over 1 at 0.3 eV, the lowest energy that is looked at, so no onset is given. A clear window, in which it stays under 1 just above the plasmon, is looked for only where the plasmon lies under 5 eV.", "At 633 nm, depending on the polarisation, it reflects 61% across c and 65% along c, a contrast of 4 points.", "The absorption of a small sphere of it in water has no strong, clear peak between 0.5 and 5 eV, but rises to 37 μm² per μm³ by 5 eV. The sphere's plasmon needs ε₁ near −3.5 and a small ε₂.", "From 0.3 eV, the lowest energy that is looked at, to 0.82 eV, ε₁ is negative for one polarisation and positive for another, and that is the widest of several such stretches. But to count as hyperbolic it has to be larger in size than ε₂ in both, and no such range is 0.05 eV wide. Within that stretch it comes nearest at 0.30 eV, where ε is −171 + 157i across c and 89 + 96i along c.", "The remaining notes are on the crystal's structure and ground state.", "The magnetic order is undecided, since the lowest states are too close to rank with confidence. DFT often gives a metal weak moments that the real one lacks, so this one's may not be real."]}, "run_times": {"this_property": ["r²SCAN single point with independent-particle optics (10 atoms, 676 k-points, 88 empty bands, k·p interpolation between the k-points, spin-polarised): 64 min on 16 vCPUs (AMD EPYC)."]}}